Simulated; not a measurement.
{"formula": "FeAlO(PO4)", "space_group": "P2_1/c", "property": "effective masses", "method": {"name": "r²SCAN+U without spin–orbit coupling or phonons, as the bare bands' conductivity masses, averaged over each edge's carriers at 300 K", "program": "The DFT code and BoltzTraP2 26.3.1"}, "notes": ["A carrier's mass is the harmonic mean over directions.", "The distance to the next band is the least at one k-point, among the states within 0.1 eV of the edge.", "The moments are held in their order, which a real crystal may have lost at 300 K. Another order, even of nearly the same energy, can halve or double a heavy mass.", "Values are capped at 50 mₑ. A heavier mass is only rough, and the interpolation's noise can make it far too light.", "These masses can depend strongly on the U, and with the same U two codes differed by a quarter in one of our tests. Real carriers in such a crystal may hop as small polarons, which are left out.", "Coordinates of k are in the reciprocal axes of the conventional cell.", "The remaining notes are on the crystal's structure and ground state.", "In our tests on oxides, the gap in r²SCAN with a U missed measured ones by 0.5 eV on average, and was about as often too wide as too narrow.", "r²SCAN+U can choose the wrong magnetic order, or give one to a crystal that really has none."], "caution": "Some of these results are doubtful; see the notes after them.", "structure": {"cell": {"a": 7.137, "b": 10.545, "c": 5.499, "beta": 98.01}, "sites": [["Fe", "4e", 0.0179, 0.1445, 0.1064], ["Al", "4e", 0.3578, 0.174, 0.5533], ["P", "4e", 0.2218, 0.5975, 0.9317], ["O", "4e", 0.0878, 0.6801, 0.0596], ["O", "4e", 0.1205, 0.5492, 0.683], ["O", "4e", 0.2689, 0.2221, 0.2554], ["O", "4e", 0.2837, 0.0173, 0.5961], ["O", "4e", 0.3954, 0.6757, 0.8899]], "relaxed_in": "r²SCAN+U (U = 2.5 eV on Fe)", "starting_structure": "a calculated one from the Materials Project"}, "values": {"electron_mass_mₑ": 1.1, "electron_masses_by_direction_mₑ": {"at 9° from c": 0.92, "along b": 1.1, "at 9° from the normal to the bc plane": 1.3}, "electron_density_of_states_mass_mₑ": 0.93, "effective_density_of_conduction_states_at_300_K_per_cm3": 2.2e+19, "conduction_bottom_at": "Γ", "distance_to_the_next_conduction_band_of_its_spin_eV": 0.17, "hole_mass_mₑ": "over 50", "hole_masses_by_direction_mₑ": {"along b": "over 50", "along c": "over 50", "normal to the bc plane": "over 50"}, "hole_density_of_states_mass_mₑ": 26, "effective_density_of_valence_states_at_300_K_per_cm3": 3.4e+21, "valence_top_at": "zone-boundary point k = (0, 0.5, 0)", "distance_to_the_next_valence_band_of_its_spin_eV": 0.06}, "ground_state": {"method": "r²SCAN+U", "program": "dft", "energy_above_hull_meV_per_atom": 0, "magnetic_order": "antiferromagnetic", "kind_of_order_is_decided_in_this_method": false}, "notes_on_the_results": {"notes": ["Holes, whose edge lies at the zone-boundary point k = (0, 0.5, 0): 130 mₑ along b, 190 along c and 1700 normal to the bc plane, with a harmonic mean of 220. Their density-of-states mass, with all bands and valleys, is 26.4 mₑ. At the edge's own wavevector, the next band of its spin lies 0.09 eV lower. Among the states within 0.1 eV of the edge, that vertical distance falls to about 0.06 eV.", "HSE06 puts the valence top near k = (0.2, 0.5, 0.2), so the holes' masses may differ from these.", "The remaining notes are on the crystal's structure and ground state.", "The magnetic order is undecided, since the lowest states are too close to rank with confidence.", "The gap depends on the order: in r²SCAN+U and on the same k-points, another state, with a net moment of 4.0 μB per formula unit, has a gap that is 0.15 eV narrower."], "on_the_method": {"known_error": "We have no test on magnets or on bands as narrow as its holes', whose masses depend strongly on the functional and the U, and whose real carriers often hop as small polarons."}}, "run_times": {"this_property": ["r²SCAN+U single point with band energies, 6 runs (32 atoms, 108 k-points, spin-polarised): from 32 s (bands at 1 k-point) to 94 s (bands at 320 k-points) on 16 vCPUs (AMD EPYC), summing to 6.2 min.", "BoltzTraP2, band interpolation and Boltzmann transport (32 atoms, 12 bands, 346 irreducible k-points): 4 s on 4 vCPUs (AMD EPYC).", "Together these used 1.7 vCPU-hours."]}}